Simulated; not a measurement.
{"formula": "BaLaCu2As2", "space_group": "P-3m1", "property": "electric field gradients and quadrupole couplings", "method": {"name": "r²SCAN", "program": "dft", "known_error": "In our tests on 74 crystals, 83 quadrupole couplings of various elements lay typically 10% from the measured ones, and within 25% four times in five, though small ones can be far off."}, "notes": ["The gradients are for atoms at rest. Vzz is the tensor's principal value of largest size. A coupling is the size of eQVzz/h, for the isotope's tabulated quadrupole moment Q (Stone, IAEA, INDC(NDS)-0833, 2021)."], "caution": "Some of these results are doubtful; see the notes after them.", "values": {"sites": {"Ba": {"Vzz_1e21_V_per_m2": -8.5, "asymmetry": 0.0, "isotope": "137Ba", "quadrupole_coupling_size_MHz": 48.5, "highest_NQR_line_MHz": 24.3}, "La": {"Vzz_1e21_V_per_m2": -0.65, "asymmetry": 0.0, "isotope": "139La", "quadrupole_coupling_size_MHz": 3.23, "highest_NQR_line_MHz": 0.693}, "Cu": {"Vzz_1e21_V_per_m2": 6.79, "asymmetry": 0.0, "Vzz_axis": "along c", "isotope": "63Cu", "quadrupole_coupling_size_MHz": 36.1, "highest_NQR_line_MHz": 18.1}, "As": {"Vzz_1e21_V_per_m2": -5.73, "asymmetry": 0.0, "isotope": "75As", "quadrupole_coupling_size_MHz": 43.1, "highest_NQR_line_MHz": 21.6}}}, "structure": {"cell": {"a": 4.224, "c": 9.02}, "sites": [["Ba", "1a", 0, 0, 0], ["La", "1b", 0, 0, 0.5], ["Cu", "2d", "1/3", "2/3", 0.2775], ["As", "2d", "1/3", "2/3", 0.7351]], "relaxed_in": "r²SCAN", "starting_structure": "a calculated one from the Alexandria database"}, "ground_state": {"method": "r²SCAN", "program": "dft", "energy_above_hull_meV_per_atom": 82, "magnetic_order": "none"}, "notes_on_the_results": {"notes": ["By Löwdin's projections, Cu's d orbitals hold 9.73 electrons, and dxy + dx²−y² − (dxz + dyz)/2 − dz² is −0.01, with z along the axis of Vzz. These counts move charge from anions to cations, so they compare only between sites with like neighbours, and to about 0.03 electron. A positive imbalance makes Vzz more positive, but uneven p orbitals, which aren't counted, often outweigh it.", "At Ba, La and As, a coarser mesh of k-points may change the gradient by up to a quarter, or by 0.04 × 10²¹ V/m² where it is small."]}, "run_times": {"this_property": ["r²SCAN single point with electric field gradients (6 atoms, 3,087 k-points): 12 s on 16 vCPUs (AMD EPYC).", "r²SCAN single point with electric field gradients (6 atoms, 1,575 k-points): 26 s on 4 vCPUs (AMD EPYC).", "r²SCAN single point (6 atoms, 882 k-points): 20 s on 4 vCPUs (AMD EPYC).", "Together these used 6.3 vCPU-minutes."]}}